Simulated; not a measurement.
{"subject": "A step of wet etching: the Ge–O bond of Ge(OH)₃–OSiH₃, attacked in water by H₃PO₄, with 2 further water molecules", "context": "The cluster is a free molecule that stands for one site of SiGe's oxide, with no lattice to hold it. The etchant is met in hot phosphoric acid. Clusters and etchants are crossed systematically, so this needn't be a workable etch, and one step's rate isn't a film's etch rate.", "cluster_smiles": "[OH][Ge:1]([OH])([OH])[O:2][SiH3]", "etchant_smiles": "[OH:3]P(O)(O)=O", "numbered_atoms": "1 is the centre, 2 leaves it, and 3 or an atom like it attacks. Protons on N, O, S and halogens are free to move, so the names are of the starting forms.", "total_charge": 0, "method": {"search": "A learned potential (OrbMol-v2), with a correction for the solvent that we fitted to DFT, searched at random for the complexes, intermediates and saddles, with protons passing directly or by way of the other molecules. It kept only paths on which the named etchant breaks the named bond, though a water may bind the centre too, and which leave the cluster's other bonds whole. So an attack by another of the molecules, on another bond or on a capping group may be faster. Most of that search ran on a quicker network that we taught to copy the potential, which then refined the lowest. All structures are closed shells, so no path by way of radicals, or of the solid's own electrons and holes, was searched.", "structures_and_vibrations": "B3LYP-D4 in PySCF, in a C-PCM continuum of water with SMD's radii (but at least 2 Å for metals), then converged the lowest candidates, followed each saddle downhill to both its ends by relaxations in short steps, and gave the vibrations, by differences of its forces. Its basis is def2-SVP on H to F, and def2-TZVP on heavier atoms without the main groups' f functions, with diffuse functions on N, chalcogens and halogens. Every structure, vibration and energy here is from DFT or beyond. ", "energies": "Final energies are single points by PySCF, in the def2-TZVPD basis with density fitting, in SMD's continuum of water at 25 °C, with SMD18's radii for Br and I and at least 2 Å for each metal. Elements past Kr have def2's scalar-relativistic core potentials, and there is no other relativity, no spin–orbit coupling and no counterpoise correction. The second continuum is C-PCM, with 1.2 times the van der Waals radii (1.32 Å for H, and at least 2.4 Å for metals) and no surface tensions. The values in a vacuum are on the same structures. There most ions with two or more negative charges don't bind their last electrons, which only the basis holds in. CCSD(T) is a composite estimate of its basis limit in a vacuum, with ωB97M-V's solvation energy added: Hartree–Fock in quadruple zeta, MP2's correlation extrapolated from triple and quadruple zeta (both by PySCF), and Psi4's DLPNO-CCSD(T) less its local MP2 in triple zeta, with its normal cut-offs, but for a tight one on pairs and looser ones on triples. The bases are jun-cc-pV(n+d)Z for H, B to F and Al to Cl, cc-pwCVnZ for the d block, and aug-cc-pwCVnZ less its highest diffuse shell for the heavier p block, with core potentials from Cu on. The d block's outer cores and the heavier p block's d shells are correlated, and other cores are frozen. On 14 small reactions of ours, the local approximation was 0.014 eV (0.6% of their mean size) from canonical CCSD(T) on average, and at most 0.04 eV (3%), and bound every complex a little too weakly.", "charges_and_bond_orders": "Charges, Wiberg's bond orders (both in intrinsic atomic orbitals) and frontier levels are ωB97M-V's in SMD. Atoms are numbered by their lines in that point's own structure, and angles are in degrees.", "free_energies": "A free energy adds to each method's energy the zero-point and thermal terms of a rigid rotor and harmonic oscillator, with Grimme's free-rotor entropy for soft modes, at 1 mol/L. Each state is the lowest arrangement that was found for it, with no symmetry number or entropy of conformers, so values are for one bond. Changes of conformer and of hydrogen bonds, the moves of protons away from an intermediate's centre or within the reactants' and products' complexes, and a metal's uptake of water are all taken to be fast.", "barriers_and_rates": "The barrier is the largest rise in free energy along the path, from the separate reactants, their complex, or any intermediate that is reached before that rise's top. B3LYP-D4, with estimated thermal terms, judges which minima off the path are so reached. But where such a minimum seemed deep enough to raise the barrier, and its way in lay within about 30 kJ/mol of that top, ωB97M-V at 25 °C settles it for all methods. Every method's barrier is along the path that is lowest by ωB97M-V, which needn't be its own lowest. Rates are Eyring's, with no tunnelling or recrossing. The continuum is that of pure water at 25 °C at every temperature, which is a rough stand-in for a hot or concentrated bath, and its own entropy is counted in the energy. Bringing molecules together costs a gas's entropy here, so a barrier from the separate reactants probably grows too fast with temperature, by roughly 15 kJ/mol in 100 K, and these rates give no reliable activation energy."}, "known_errors": "These calculations missed their check against measurements, in every method. On 31 measured rates of molecules in water, ωB97M-V's barriers are 13 kJ/mol (17%) off on average, which is over a hundredfold in rate. It orders 49 of 53 clearly different pairs of molecules' rates rightly, but its differences are about as far off as the measured ones are large. Against 19 etch rates of Si, Ge and their compounds, each taken as one site's barrier, it's 27 kJ/mol (30%) off, and orders only 16 of 21 clear pairs rightly, so it doesn't predict selectivities. Its 22 activation energies are 30 kJ/mol (51%) too low on average. No molecule tested an oxidation, fluoride's attack on Si, or any bond of Si or Ge but Si–O, and nothing tested HfO₂, ZrO₂, a low-k film or any III–V compound but AlN. In our own tests, three new searches in place of the one, with an earlier and less thorough way of following them up, moved 102 barriers by 4 kJ/mol (6%) on average, 13 of them by over 10, and by at most 26. Converging and vibrating the structures again in a triple-zeta basis on every atom moved 21 smaller cases' barriers by 1.2 kJ/mol (1.4%) on average, and by at most 4. The forces leave out the grid's response. Adding it, on a finer grid, moved 34 structures' free energies by 0.3 kJ/mol on average (0.4% of a typical barrier), and by at most 3.", "separate_reactants": {"about": "The zero of every level is the cluster alone at 1 mol/L, and the etchant together with its waters at 1 mol/L, each in the continuum. The etchant's waters are arranged as in a further search, for forms with fewer hydrogen bonds, whose softer vibrations lower the free energy. ", "cluster": {"centre": "Ge2", "centre's_charge": 1.8, "centre's_neighbours": [{"atoms": "Ge2–O5", "group": "O(Si), which leaves", "length_ang": 1.762, "bond_order": 0.74, "charge": -0.98, "hydrogen_bonds_accepted": 0}, {"atoms": "Ge2–O1", "group": "OH", "length_ang": 1.772, "bond_order": 0.78, "charge": -0.86, "hydrogen_bonds_accepted": 0, "angle_from_the_leaving_atom": 102}, {"atoms": "Ge2–O3", "group": "OH", "length_ang": 1.771, "bond_order": 0.78, "charge": -0.87, "hydrogen_bonds_accepted": 0, "angle_from_the_leaving_atom": 113}, {"atoms": "Ge2–O4", "group": "OH", "length_ang": 1.771, "bond_order": 0.78, "charge": -0.87, "hydrogen_bonds_accepted": 0, "angle_from_the_leaving_atom": 112}], "highest_filled_eV": -11.138, "lowest_empty_eV": 0.47, "imaginary_modes_counted_as_real_per_cm": ["2i"]}, "etchant_with_its_waters": {"molecules": "H₃PO₄ + 2 H₂O", "highest_filled_eV": -11.094}}, "mechanism": "associative: the centre takes a new group, and the bond breaks afterwards", "lowest_path_found": [{"point": "the reactants' complex", "molecules": "GeSiH₆O₄ + H₃PO₄ + 2 H₂O", "free_energy_at_25_C_kJ_per_mol": {"ωB97M-V": 23.6, "PBE0-D3(BJ)": 15.5, "r²SCAN-D4": 16.2, "LC-ωPBE-D3(BJ)": 24.2, "ωB97M-V in C-PCM": 32.1}, "energy_without_thermal_terms_by_ωB97M-V_kJ_per_mol": -54.4, "centre": "Ge2", "centre's_charge": 1.81, "centre's_neighbours": [{"atoms": "Ge2–O5", "group": "O(Si), which leaves", "length_ang": 1.752, "bond_order": 0.77, "charge": -0.97, "hydrogen_bonds_accepted": 0}, {"atoms": "Ge2–O1", "group": "OH", "length_ang": 1.78, "bond_order": 0.74, "charge": -0.82, "hydrogen_bonds_accepted": 1, "angle_from_the_leaving_atom": 112}, {"atoms": "Ge2–O3", "group": "OH", "length_ang": 1.768, "bond_order": 0.78, "charge": -0.84, "hydrogen_bonds_accepted": 1, "angle_from_the_leaving_atom": 108}, {"atoms": "Ge2–O4", "group": "OH", "length_ang": 1.776, "bond_order": 0.77, "charge": -0.83, "hydrogen_bonds_accepted": 1, "angle_from_the_leaving_atom": 110}]}, {"point": "saddle 1", "what": "Between the two ends of its descents, Ge2–O11 forms.", "unstable_mode_per_cm": "66i", "that_mode_mostly_changes": ["Ge2–O11"], "free_energy_at_25_C_kJ_per_mol": {"ωB97M-V": 25.8, "PBE0-D3(BJ)": 24.5, "r²SCAN-D4": 20.2, "LC-ωPBE-D3(BJ)": 29.5, "ωB97M-V in C-PCM": 14.6}, "energy_without_thermal_terms_by_ωB97M-V_kJ_per_mol": -45.6, "centre": "Ge2", "centre's_charge": 1.77, "centre's_neighbours": [{"atoms": "Ge2–O5", "group": "O(Si), which leaves", "length_ang": 1.782, "bond_order": 0.71, "charge": -0.99, "hydrogen_bonds_accepted": 0}, {"atoms": "Ge2–O1", "group": "OH", "length_ang": 1.768, "bond_order": 0.79, "charge": -0.86, "hydrogen_bonds_accepted": 0, "angle_from_the_leaving_atom": 102}, {"atoms": "Ge2–O3", "group": "OH", "length_ang": 1.79, "bond_order": 0.72, "charge": -0.82, "hydrogen_bonds_accepted": 1, "angle_from_the_leaving_atom": 104}, {"atoms": "Ge2–O4", "group": "OH", "length_ang": 1.785, "bond_order": 0.74, "charge": -0.83, "hydrogen_bonds_accepted": 1, "angle_from_the_leaving_atom": 102}, {"atoms": "Ge2–O11", "group": "O(P)", "length_ang": 2.559, "bond_order": 0.14, "charge": -1.04, "hydrogen_bonds_accepted": 0, "angle_from_the_leaving_atom": 176}]}, {"point": "intermediate 1", "what": "an adduct", "molecules": "GeSiH₉PO₈ + 2 H₂O", "free_energy_at_25_C_kJ_per_mol": {"ωB97M-V": 15.0, "PBE0-D3(BJ)": 13.1, "r²SCAN-D4": 5.1, "LC-ωPBE-D3(BJ)": 17.6, "ωB97M-V in C-PCM": 1.2}, "energy_without_thermal_terms_by_ωB97M-V_kJ_per_mol": -58.0, "centre": "Ge2", "centre's_charge": 1.74, "centre's_neighbours": [{"atoms": "Ge2–O5", "group": "O(Si), which leaves", "length_ang": 1.835, "bond_order": 0.62, "charge": -1.01, "hydrogen_bonds_accepted": 0}, {"atoms": "Ge2–O1", "group": "OH", "length_ang": 1.788, "bond_order": 0.75, "charge": -0.87, "hydrogen_bonds_accepted": 0, "angle_from_the_leaving_atom": 94}, {"atoms": "Ge2–O3", "group": "OH", "length_ang": 1.814, "bond_order": 0.68, "charge": -0.83, "hydrogen_bonds_accepted": 1, "angle_from_the_leaving_atom": 95}, {"atoms": "Ge2–O4", "group": "OH", "length_ang": 1.804, "bond_order": 0.7, "charge": -0.83, "hydrogen_bonds_accepted": 1, "angle_from_the_leaving_atom": 94}, {"atoms": "Ge2–O11", "group": "O(P)", "length_ang": 2.037, "bond_order": 0.39, "charge": -0.97, "hydrogen_bonds_accepted": 0, "angle_from_the_leaving_atom": 180}], "imaginary_modes_counted_as_real_per_cm": ["81i"]}, {"point": "saddle 2", "what": "Between the two ends of its descents, H21 moves from O12 to O5.", "unstable_mode_per_cm": "441i", "that_mode_mostly_changes": ["O12–H21", "O5–H21"], "free_energy_at_25_C_kJ_per_mol": {"ωB97M-V": 37.1, "PBE0-D3(BJ)": 35.6, "r²SCAN-D4": 26.5, "LC-ωPBE-D3(BJ)": 38.9, "ωB97M-V in C-PCM": 38.2}, "energy_without_thermal_terms_by_ωB97M-V_kJ_per_mol": -36.6, "note": "By ωB97M-V, with the thermal terms, it lies under a neighbouring minimum, and so is no barrier from that side.", "centre": "Ge2", "centre's_charge": 1.74, "centre's_neighbours": [{"atoms": "Ge2–O5", "group": "OH(Si), which leaves", "length_ang": 1.954, "bond_order": 0.45, "charge": -0.88, "hydrogen_bonds_accepted": 0}, {"atoms": "Ge2–O1", "group": "OH", "length_ang": 1.798, "bond_order": 0.72, "charge": -0.83, "hydrogen_bonds_accepted": 1, "angle_from_the_leaving_atom": 89}, {"atoms": "Ge2–O3", "group": "OH", "length_ang": 1.783, "bond_order": 0.75, "charge": -0.85, "hydrogen_bonds_accepted": 0, "angle_from_the_leaving_atom": 87}, {"atoms": "Ge2–O4", "group": "OH", "length_ang": 1.798, "bond_order": 0.71, "charge": -0.84, "hydrogen_bonds_accepted": 1, "angle_from_the_leaving_atom": 91}, {"atoms": "Ge2–O11", "group": "O(P)", "length_ang": 1.936, "bond_order": 0.49, "charge": -0.97, "hydrogen_bonds_accepted": 0, "angle_from_the_leaving_atom": 178}], "other_changing_bonds": [{"atoms": "O5–H21", "length_ang": 1.171, "bond_order": 0.45}, {"atoms": "O12–H21", "length_ang": 1.246, "bond_order": 0.38}]}, {"point": "intermediate 2", "what": "an adduct", "molecules": "GeSiH₉PO₈ + 2 H₂O", "free_energy_at_25_C_kJ_per_mol": {"ωB97M-V": 42.2, "PBE0-D3(BJ)": 40.8, "r²SCAN-D4": 33.7, "LC-ωPBE-D3(BJ)": 45.1, "ωB97M-V in C-PCM": 42.5}, "energy_without_thermal_terms_by_ωB97M-V_kJ_per_mol": -40.6, "centre": "Ge2", "centre's_charge": 1.75, "centre's_neighbours": [{"atoms": "Ge2–O5", "group": "OH(Si), which leaves", "length_ang": 2.063, "bond_order": 0.35, "charge": -0.83, "hydrogen_bonds_accepted": 0}, {"atoms": "Ge2–O1", "group": "OH", "length_ang": 1.845, "bond_order": 0.64, "charge": -0.85, "hydrogen_bonds_accepted": 1, "angle_from_the_leaving_atom": 174}, {"atoms": "Ge2–O3", "group": "OH", "length_ang": 1.795, "bond_order": 0.73, "charge": -0.83, "hydrogen_bonds_accepted": 1, "angle_from_the_leaving_atom": 87}, {"atoms": "Ge2–O4", "group": "OH", "length_ang": 1.777, "bond_order": 0.77, "charge": -0.84, "hydrogen_bonds_accepted": 0, "angle_from_the_leaving_atom": 83}, {"atoms": "Ge2–O10", "group": "O(P)", "length_ang": 1.827, "bond_order": 0.61, "charge": -0.95, "hydrogen_bonds_accepted": 0, "angle_from_the_leaving_atom": 83}]}, {"point": "saddle 3", "what": "Between the two ends of its descents, Ge2–O5 breaks.", "unstable_mode_per_cm": "68i", "that_mode_mostly_changes": ["Ge2–O5"], "free_energy_at_25_C_kJ_per_mol": {"ωB97M-V": 44.0, "PBE0-D3(BJ)": 43.9, "r²SCAN-D4": 39.0, "LC-ωPBE-D3(BJ)": 48.5, "ωB97M-V in C-PCM": 39.0}, "energy_without_thermal_terms_by_ωB97M-V_kJ_per_mol": -38.6, "centre": "Ge2", "centre's_charge": 1.77, "centre's_neighbours": [{"atoms": "Ge2–O5", "group": "OH(Si), which leaves", "length_ang": 2.431, "bond_order": 0.17, "charge": -0.87, "hydrogen_bonds_accepted": 0}, {"atoms": "Ge2–O1", "group": "OH", "length_ang": 1.76, "bond_order": 0.83, "charge": -0.83, "hydrogen_bonds_accepted": 0, "angle_from_the_leaving_atom": 78}, {"atoms": "Ge2–O3", "group": "OH", "length_ang": 1.796, "bond_order": 0.72, "charge": -0.84, "hydrogen_bonds_accepted": 1, "angle_from_the_leaving_atom": 176}, {"atoms": "Ge2–O4", "group": "OH", "length_ang": 1.785, "bond_order": 0.73, "charge": -0.82, "hydrogen_bonds_accepted": 1, "angle_from_the_leaving_atom": 77}, {"atoms": "Ge2–O7", "group": "O(P)", "length_ang": 1.806, "bond_order": 0.63, "charge": -0.94, "hydrogen_bonds_accepted": 0, "angle_from_the_leaving_atom": 81}]}, {"point": "the products' complex", "molecules": "GeH₅PO₇ + SiH₄O + 2 H₂O", "free_energy_at_25_C_kJ_per_mol": {"ωB97M-V": 20.2, "PBE0-D3(BJ)": 12.8, "r²SCAN-D4": 13.1, "LC-ωPBE-D3(BJ)": 21.5, "ωB97M-V in C-PCM": 21.7}, "energy_without_thermal_terms_by_ωB97M-V_kJ_per_mol": -54.3, "centre": "Ge2", "centre's_charge": 1.81, "centre's_neighbours": [{"atoms": "Ge2–O5", "group": "OH(Si), which leaves", "length_ang": 3.592, "bond_order": 0, "charge": -0.9, "hydrogen_bonds_accepted": 1}, {"atoms": "Ge2–O1", "group": "OH", "length_ang": 1.764, "bond_order": 0.8, "charge": -0.86, "hydrogen_bonds_accepted": 0}, {"atoms": "Ge2–O3", "group": "OH", "length_ang": 1.751, "bond_order": 0.83, "charge": -0.87, "hydrogen_bonds_accepted": 0}, {"atoms": "Ge2–O4", "group": "OH", "length_ang": 1.772, "bond_order": 0.77, "charge": -0.83, "hydrogen_bonds_accepted": 1}, {"atoms": "Ge2–O10", "group": "O(P)", "length_ang": 1.798, "bond_order": 0.65, "charge": -0.94, "hydrogen_bonds_accepted": 0}]}], "barrier": {"at_25_C_kJ_per_mol": {"ωB97M-V": 44.0, "PBE0-D3(BJ)": 43.9, "r²SCAN-D4": 39.0, "LC-ωPBE-D3(BJ)": 48.5, "ωB97M-V in C-PCM": 42.5}, "range_over_the_methods_kJ_per_mol": 9.5, "that_range_as_percent_of_ωB97M-V's_barrier": 22, "by_ωB97M-V_it_runs": "from the separate reactants to saddle 3", "its_parts_by_ωB97M-V_kJ_per_mol": {"energy_in_a_vacuum": -104.0, "the_continuum": 65.4, "zero_point_energy": 15.1, "thermal_enthalpy": -7.4, "minus_T_times_entropy": 75.0}, "the_same_rise_by_the_structures'_B3LYP-D4_kJ_per_mol": 38.2}, "rates": [{"celsius": 25, "barrier_by_ωB97M-V_kJ_per_mol": 44.0, "log10_of_the_rate_per_second_with_1_mol_per_L_of_etchant": {"ωB97M-V": 5.1, "PBE0-D3(BJ)": 5.1, "r²SCAN-D4": 6.0, "LC-ωPBE-D3(BJ)": 4.3, "ωB97M-V in C-PCM": 5.3}, "log10_of_the_dilute_rate_constant_from_the_separate_reactants_by_ωB97M-V_L_per_mol_s": 5.1}, {"celsius": 80, "barrier_by_ωB97M-V_kJ_per_mol": 57.2, "log10_of_the_rate_per_second_with_1_mol_per_L_of_etchant": {"ωB97M-V": 4.4, "PBE0-D3(BJ)": 4.4, "r²SCAN-D4": 5.1, "LC-ωPBE-D3(BJ)": 3.7, "ωB97M-V in C-PCM": 4.7}}, {"celsius": 160, "barrier_by_ωB97M-V_kJ_per_mol": 76.2, "log10_of_the_rate_per_second_with_1_mol_per_L_of_etchant": {"ωB97M-V": 3.8, "PBE0-D3(BJ)": 3.8, "r²SCAN-D4": 4.4, "LC-ωPBE-D3(BJ)": 3.2, "ωB97M-V in C-PCM": 4.1}}], "another_path": {"mechanism": "associative: the centre takes a new group, and the bond breaks afterwards", "points": ["the reactants' complex", {"point": "saddle 4", "what": "Between the two ends of its descents, Ge2–O7 forms and H22 moves from O10 to O4.", "unstable_mode_per_cm": "764i", "that_mode_mostly_changes": ["O4–H22", "O10–H22"], "free_energy_at_25_C_kJ_per_mol": {"ωB97M-V": 28.1, "PBE0-D3(BJ)": 26.3, "r²SCAN-D4": 16.5, "LC-ωPBE-D3(BJ)": 30.4, "ωB97M-V in C-PCM": 20.0}, "energy_without_thermal_terms_by_ωB97M-V_kJ_per_mol": -36.0, "centre": "Ge2", "centre's_charge": 1.74, "centre's_neighbours": [{"atoms": "Ge2–O5", "group": "O(Si), which leaves", "length_ang": 1.821, "bond_order": 0.64, "charge": -1.01, "hydrogen_bonds_accepted": 0}, {"atoms": "Ge2–O1", "group": "OH", "length_ang": 1.788, "bond_order": 0.75, "charge": -0.87, "hydrogen_bonds_accepted": 0, "angle_from_the_leaving_atom": 95}, {"atoms": "Ge2–O3", "group": "OH", "length_ang": 1.776, "bond_order": 0.78, "charge": -0.88, "hydrogen_bonds_accepted": 0, "angle_from_the_leaving_atom": 93}, {"atoms": "Ge2–O4", "group": "OH", "length_ang": 1.837, "bond_order": 0.62, "charge": -0.77, "hydrogen_bonds_accepted": 1, "angle_from_the_leaving_atom": 95}, {"atoms": "Ge2–O7", "group": "O(P)", "length_ang": 2.104, "bond_order": 0.35, "charge": -0.98, "hydrogen_bonds_accepted": 0, "angle_from_the_leaving_atom": 178}], "other_changing_bonds": [{"atoms": "O4–H22", "length_ang": 1.227, "bond_order": 0.39}, {"atoms": "O10–H22", "length_ang": 1.188, "bond_order": 0.43}]}, {"point": "intermediate 3", "what": "an adduct", "molecules": "GeSiH₉PO₈ + 2 H₂O", "free_energy_at_25_C_kJ_per_mol": {"ωB97M-V": 12.7, "PBE0-D3(BJ)": 14.2, "r²SCAN-D4": 8.9, "LC-ωPBE-D3(BJ)": 16.4, "ωB97M-V in C-PCM": 13.9}, "energy_without_thermal_terms_by_ωB97M-V_kJ_per_mol": -65.5, "centre": "Ge2", "centre's_charge": 1.75, "centre's_neighbours": [{"atoms": "Ge2–O5", "group": "O(Si), which leaves", "length_ang": 1.772, "bond_order": 0.72, "charge": -0.98, "hydrogen_bonds_accepted": 0}, {"atoms": "Ge2–O1", "group": "OH", "length_ang": 1.773, "bond_order": 0.8, "charge": -0.88, "hydrogen_bonds_accepted": 0, "angle_from_the_leaving_atom": 121}, {"atoms": "Ge2–O3", "group": "OH", "length_ang": 1.788, "bond_order": 0.74, "charge": -0.83, "hydrogen_bonds_accepted": 1, "angle_from_the_leaving_atom": 116}, {"atoms": "Ge2–O4", "group": "OH₂", "length_ang": 2.122, "bond_order": 0.32, "charge": -0.67, "hydrogen_bonds_accepted": 0, "angle_from_the_leaving_atom": 83}, {"atoms": "Ge2–O7", "group": "O(P)", "length_ang": 1.877, "bond_order": 0.54, "charge": -0.96, "hydrogen_bonds_accepted": 0, "angle_from_the_leaving_atom": 93}]}, {"point": "saddle 5", "what": "Between the two ends of its descents, Ge2–O5 breaks, H22 moves from O10 to O5, H25 moves from O1 to O13 and H26 moves from O13 to O7.", "unstable_mode_per_cm": "640i", "that_mode_mostly_changes": ["O1–H25", "O13–H25"], "free_energy_at_25_C_kJ_per_mol": {"ωB97M-V": 53.5, "PBE0-D3(BJ)": 46.7, "r²SCAN-D4": 37.0, "LC-ωPBE-D3(BJ)": 51.1, "ωB97M-V in C-PCM": 57.0}, "energy_without_thermal_terms_by_ωB97M-V_kJ_per_mol": -19.2, "centre": "Ge2", "centre's_charge": 1.75, "centre's_neighbours": [{"atoms": "Ge2–O5", "group": "OH(Si), which leaves", "length_ang": 2.063, "bond_order": 0.36, "charge": -0.84, "hydrogen_bonds_accepted": 0}, {"atoms": "Ge2–O1", "group": "OH", "length_ang": 1.9, "bond_order": 0.54, "charge": -0.75, "hydrogen_bonds_accepted": 1, "angle_from_the_leaving_atom": 173}, {"atoms": "Ge2–O3", "group": "OH", "length_ang": 1.78, "bond_order": 0.77, "charge": -0.86, "hydrogen_bonds_accepted": 0, "angle_from_the_leaving_atom": 88}, {"atoms": "Ge2–O4", "group": "OH", "length_ang": 1.772, "bond_order": 0.78, "charge": -0.85, "hydrogen_bonds_accepted": 0, "angle_from_the_leaving_atom": 86}, {"atoms": "Ge2–O11", "group": "O(P)", "length_ang": 1.805, "bond_order": 0.66, "charge": -0.96, "hydrogen_bonds_accepted": 0, "angle_from_the_leaving_atom": 86}], "other_changing_bonds": [{"atoms": "O1–H25", "length_ang": 1.227, "bond_order": 0.4}, {"atoms": "O5–H22", "length_ang": 1.052, "bond_order": 0.6}, {"atoms": "O7–H26", "length_ang": 1.592, "bond_order": 0.16}, {"atoms": "O10–H22", "length_ang": 1.47, "bond_order": 0.22}, {"atoms": "O13–H25", "length_ang": 1.2, "bond_order": 0.43}]}, "the products' complex"], "barrier_at_25_C_kJ_per_mol": {"ωB97M-V": 53.5, "PBE0-D3(BJ)": 46.7, "r²SCAN-D4": 37.0, "LC-ωPBE-D3(BJ)": 51.1, "ωB97M-V in C-PCM": 57.0}}, "a_third_path": {"mechanism": "associative: the centre takes a new group, and the bond breaks afterwards", "points": ["the reactants' complex", "saddle 4", "intermediate 3", {"point": "saddle 6", "what": "Between the two ends of its descents, H20 moves from O12 to O5, H22 moves from O13 to O7, H24 moves from O11 to O12 and H26 moves from O1 to O13.", "unstable_mode_per_cm": "553i", "that_mode_mostly_changes": ["O1–H26", "O13–H26"], "free_energy_at_25_C_kJ_per_mol": {"ωB97M-V": 55.2, "PBE0-D3(BJ)": 47.2, "r²SCAN-D4": 37.4, "LC-ωPBE-D3(BJ)": 53.1, "ωB97M-V in C-PCM": 58.9}, "energy_without_thermal_terms_by_ωB97M-V_kJ_per_mol": -18.1, "centre": "Ge2", "centre's_charge": 1.76, "centre's_neighbours": [{"atoms": "Ge2–O5", "group": "OH(Si), which leaves", "length_ang": 2.027, "bond_order": 0.39, "charge": -0.84, "hydrogen_bonds_accepted": 0}, {"atoms": "Ge2–O1", "group": "OH", "length_ang": 1.908, "bond_order": 0.53, "charge": -0.75, "hydrogen_bonds_accepted": 1, "angle_from_the_leaving_atom": 178}, {"atoms": "Ge2–O3", "group": "OH", "length_ang": 1.78, "bond_order": 0.76, "charge": -0.85, "hydrogen_bonds_accepted": 0, "angle_from_the_leaving_atom": 83}, {"atoms": "Ge2–O4", "group": "OH", "length_ang": 1.779, "bond_order": 0.78, "charge": -0.86, "hydrogen_bonds_accepted": 0, "angle_from_the_leaving_atom": 90}, {"atoms": "Ge2–O10", "group": "O(P)", "length_ang": 1.796, "bond_order": 0.66, "charge": -0.95, "hydrogen_bonds_accepted": 0, "angle_from_the_leaving_atom": 89}], "other_changing_bonds": [{"atoms": "O1–H26", "length_ang": 1.215, "bond_order": 0.41}, {"atoms": "O5–H20", "length_ang": 1.06, "bond_order": 0.59}, {"atoms": "O7–H22", "length_ang": 1.533, "bond_order": 0.18}, {"atoms": "O12–H20", "length_ang": 1.436, "bond_order": 0.24}, {"atoms": "O13–H22", "length_ang": 1.027, "bond_order": 0.65}, {"atoms": "O13–H26", "length_ang": 1.201, "bond_order": 0.42}]}, "intermediate 2", "saddle 3", "the products' complex"], "barrier_at_25_C_kJ_per_mol": {"ωB97M-V": 55.2, "PBE0-D3(BJ)": 47.2, "r²SCAN-D4": 39.0, "LC-ωPBE-D3(BJ)": 53.1, "ωB97M-V in C-PCM": 58.9}}, "net_reaction": {"about": "That bond's reaction with the neutral reagent, between separate molecules in the continuum with no explicit water, each at 1 mol/L but for water, which is pure. Against eight measured equilibria, ωB97M-V's net reactions are 28 kJ/mol (109%) too favourable for the four in which HF replaces a borate's OH, and 6 (47%) off on average for the rest.", "smiles": "O=P(O)(O)O + [OH][Ge]([OH])([OH])[O][SiH3] >> O=P(O)(O)[O][Ge]([OH])([OH])[OH] + O[SiH3]", "free_energy_at_25_C_kJ_per_mol": {"ωB97M-V": 6.5, "PBE0-D3(BJ)": 6.0, "r²SCAN-D4": 6.7, "LC-ωPBE-D3(BJ)": 7.1, "CCSD(T)": 7.7, "ωB97M-V in C-PCM": 9.4}, "energy_without_thermal_terms_by_ωB97M-V_kJ_per_mol": -1.8}, "other_saddles_or_held_points": {"about": "These are the structures' own B3LYP-D4 energies, with no thermal terms, above the reactants' complex. None is on the paths above.", "list": [{"between": ["intermediate 3", "intermediate 1"], "is_a_saddle": true, "energy_kJ_per_mol": 20.8, "changing_bonds_ang": ["O–H 1.19", "O–H 1.23"]}, {"between": ["intermediate 2", "an adduct"], "is_a_saddle": true, "energy_kJ_per_mol": 43.3, "changing_bonds_ang": ["O–H 1.24", "O–H 1.19"]}, {"between": ["the products' complex", "intermediate 1"], "is_a_saddle": true, "energy_kJ_per_mol": 45.1, "changing_bonds_ang": ["Ge–O 2.02", "O–H 1.25", "O–H 1.17"]}]}, "starts_in_the_search": 10183, "series": ["Ge–OSiH₃, with OH or F on the centre, in which what changes is the number of F groups on the centre", "Ge(OH)₃–OSiH₃ with each etchant"], "structures_ang": {"the separate cluster": ["O 1.865 -1.162 -1.121", "Ge 0.266 -0.451 -0.840", "O -0.191 0.815 -1.991", "O -1.086 -1.580 -1.021", "O 0.420 0.152 0.808", "Si -0.483 0.978 1.921", "H 1.944 -1.561 -2.004", "H 0.478 1.516 -2.065", "H -0.996 -2.368 -0.460", "H -0.630 2.396 1.510", "H 0.240 0.899 3.210", "H -1.827 0.366 2.054"], "the reactants' complex": ["O 1.456 -0.079 0.963", "Ge -0.167 0.573 1.289", "O -1.240 -0.129 0.073", "O -0.011 2.340 1.202", "O -0.767 0.093 2.864", "Si -1.760 -1.068 3.513", "O 0.019 0.610 -2.301", "P 1.263 -0.272 -2.724", "O 0.695 -1.731 -2.770", "O 2.316 -0.160 -1.553", "O 1.890 0.099 -4.009", "O -0.439 -2.692 -0.648", "O 0.412 3.008 -1.479", "H 2.154 0.302 1.524", "H -0.952 0.129 -0.834", "H -0.774 2.812 1.579", "H -3.160 -0.836 3.085", "H -1.649 -0.946 4.984", "H -1.325 -2.415 3.074", "H 0.222 1.581 -2.032", "H 0.250 -2.109 -1.933", "H 1.964 -0.162 -0.616", "H -0.857 -1.891 -0.259", "H -1.173 -3.287 -0.869", "H 1.317 3.327 -1.618", "H 0.316 2.903 -0.505"], "saddle 1": ["O -1.881 -0.975 -0.409", "Ge -0.346 -1.260 0.423", "O 1.107 -0.933 -0.570", "O -0.190 -0.700 2.111", "O -0.339 -3.033 0.604", "Si -1.217 -4.306 0.030", "O 1.727 1.583 -0.907", "P 0.531 2.275 -0.138", "O 0.103 3.504 -0.999", "O 1.103 2.977 1.137", "O -0.542 1.276 0.146", "O 1.490 1.264 3.010", "O -0.911 2.987 -3.321", "H -1.973 -0.016 -0.558", "H 1.759 -1.652 -0.502", "H -0.219 -1.460 2.718", "H -1.273 -4.284 -1.453", "H -0.542 -5.545 0.483", "H -2.601 -4.274 0.564", "H 1.642 0.584 -0.848", "H -0.286 3.285 -1.914", "H 1.296 2.326 1.907", "H 0.927 0.510 2.705", "H 2.398 0.924 3.010", "H -0.234 2.706 -3.959", "H -1.528 2.238 -3.271"], "intermediate 1": ["O -2.009 -0.934 -0.295", "Ge -0.336 -0.958 0.336", "O 1.059 -0.838 -0.817", "O -0.011 -0.677 2.088", "O -0.259 -2.787 0.468", "Si -1.202 -4.007 -0.080", "O 1.873 1.584 -0.734", "P 0.591 2.187 -0.060", "O 0.020 3.308 -0.967", "O 0.995 2.952 1.225", "O -0.405 1.074 0.194", "O 1.392 1.362 3.146", "O -0.804 2.580 -3.281", "H -2.298 -0.024 -0.466", "H 1.521 -1.689 -0.898", "H 0.075 -1.534 2.539", "H -1.430 -3.917 -1.547", "H -0.505 -5.286 0.210", "H -2.527 -4.031 0.594", "H 1.763 0.584 -0.862", "H -0.302 3.009 -1.895", "H 1.205 2.336 2.042", "H 0.918 0.558 2.803", "H 2.325 1.105 3.222", "H -0.113 2.097 -3.765", "H -1.537 1.947 -3.198"], "saddle 2": ["O 0.605 -0.292 1.478", "Ge 0.797 0.186 -0.245", "O 2.185 1.185 -0.751", "O -0.492 -0.308 -1.397", "O -0.135 1.859 0.145", "Si 0.485 3.420 0.141", "O 0.547 -3.397 0.138", "P 1.355 -2.838 -1.127", "O 2.449 -3.736 -1.556", "O 0.291 -2.668 -2.295", "O 1.774 -1.430 -0.667", "O -2.439 1.548 0.808", "O -2.023 -0.606 2.217", "H 1.068 -1.129 1.646", "H 2.929 0.631 -1.036", "H -1.204 0.343 -1.496", "H 1.637 3.517 1.063", "H -0.625 4.274 0.624", "H 0.871 3.825 -1.227", "H 0.252 -4.319 0.050", "H -1.259 1.726 0.449", "H -0.236 -1.835 -2.160", "H -2.416 0.687 1.339", "H -2.992 1.383 0.027", "H -1.059 -0.598 1.998", "H -2.366 -1.428 1.834"], "intermediate 2": ["O 1.775 -1.861 -0.472", "Ge 0.243 -0.888 -0.806", "O -0.709 -1.693 0.485", "O 0.002 -1.234 -2.532", "O -1.386 0.349 -1.073", "Si -2.250 0.698 -2.481", "O 1.127 1.261 2.000", "P 2.048 1.122 0.724", "O 3.014 -0.100 0.985", "O 1.115 0.680 -0.462", "O 2.750 2.389 0.447", "O 0.249 -0.954 2.953", "O -1.564 1.801 1.024", "H 1.588 -2.762 -0.166", "H -1.640 -1.418 0.471", "H 0.684 -1.840 -2.866", "H -1.352 1.274 -3.503", "H -2.890 -0.540 -2.966", "H -3.270 1.692 -2.075", "H 0.818 0.377 2.423", "H 2.688 -0.930 0.510", "H -0.674 1.761 1.433", "H -0.108 -1.348 2.121", "H 0.958 -1.550 3.239", "H -1.497 0.971 -0.258", "H -1.719 2.741 0.840"], "saddle 3": ["O 1.651 -1.685 1.492", "Ge 1.271 -0.316 0.453", "O 2.637 0.795 0.805", "O 1.272 -0.268 -1.332", "O -0.494 -1.884 -0.127", "Si -0.640 -2.693 -1.578", "O -0.165 0.646 0.979", "P -1.179 1.561 0.201", "O -1.018 1.217 -1.337", "O -2.579 1.367 0.642", "O -0.717 3.037 0.424", "O -2.721 -1.347 1.186", "O 1.827 3.381 0.300", "H 0.974 -2.375 1.376", "H -3.496 -1.766 0.780", "H 2.087 0.140 -1.672", "H -1.082 -1.789 -2.665", "H -1.642 -3.775 -1.413", "H 0.684 -3.270 -1.896", "H 3.029 0.651 1.682", "H -0.173 0.763 -1.589", "H -2.828 -0.380 1.020", "H 0.296 3.204 0.366", "H -1.342 -1.699 0.385", "H 2.205 2.497 0.530", "H 2.143 3.986 0.989"], "the products' complex": ["O 0.339 2.771 1.008", "Ge 0.069 1.558 -0.244", "O -1.620 1.549 -0.706", "O 1.134 1.729 -1.651", "O -2.891 0.172 1.246", "Si -3.261 0.828 2.726", "O -0.214 -1.744 -1.241", "P 0.076 -1.513 0.285", "O 1.296 -2.386 0.719", "O 0.586 -0.027 0.431", "O -1.126 -1.815 1.100", "O 1.728 -0.748 -2.691", "O 3.320 -2.048 -0.840", "H 1.272 2.849 1.270", "H -2.178 1.101 -0.015", "H 1.007 2.555 -2.146", "H -4.097 2.018 2.452", "H -2.029 1.230 3.450", "H -4.013 -0.143 3.559", "H 0.505 -1.421 -1.875", "H -2.277 -0.616 1.221", "H 1.593 0.210 -2.502", "H 1.750 -0.845 -3.656", "H 2.901 -1.544 -1.577", "H 3.991 -1.455 -0.467", "H 2.139 -2.266 0.145"], "saddle 4": ["O -1.984 1.186 0.843", "Ge -0.406 0.777 0.108", "O 1.153 1.369 0.721", "O -0.386 -0.630 -1.072", "O -0.507 2.053 -1.186", "Si -1.735 2.671 -2.075", "O -0.353 -0.726 1.580", "P 0.138 -2.160 1.535", "O 1.441 -2.347 2.371", "O 0.306 -2.617 0.081", "O -0.831 -3.150 2.299", "O 0.388 -0.172 -3.551", "O 2.690 -0.095 2.624", "H -2.182 0.575 1.571", "H -0.380 -0.040 -4.129", "H -0.079 -0.417 -2.005", "H -2.484 3.711 -1.323", "H -2.696 1.616 -2.492", "H -1.157 3.297 -3.292", "H 1.555 0.806 1.415", "H 1.985 -1.497 2.493", "H -0.004 -1.700 -0.608", "H -1.672 -3.334 1.844", "H 0.901 0.648 -3.634", "H 2.678 0.263 3.527", "H 3.624 -0.087 2.355"], "intermediate 3": ["O 1.954 1.541 -0.937", "Ge 1.431 0.413 0.327", "O 1.832 -1.326 0.212", "O 3.372 0.798 1.095", "O 0.911 0.996 1.919", "Si -0.603 1.335 2.500", "O -0.326 0.116 -0.262", "P -1.045 0.356 -1.622", "O -1.358 -1.070 -2.213", "O -2.452 0.976 -1.320", "O -0.269 1.244 -2.534", "O -3.890 -0.259 0.470", "O 0.636 -2.691 -1.855", "H 1.252 1.585 -1.632", "H -3.328 -0.480 1.232", "H 3.587 0.361 1.938", "H -1.276 2.367 1.677", "H -0.399 1.852 3.874", "H -1.452 0.120 2.556", "H 1.240 -2.707 -2.614", "H -3.015 0.479 -0.639", "H 2.754 -1.525 0.442", "H -4.219 -1.115 0.150", "H 4.111 0.609 0.491", "H -0.586 -1.730 -2.124", "H 1.139 -2.244 -1.131"], "saddle 5": ["O -2.786 0.053 -0.369", "Ge -1.180 -0.311 0.577", "O -1.470 -2.066 0.543", "O -1.474 0.678 2.018", "O 0.675 -0.706 1.389", "Si 1.427 -0.048 2.746", "O 0.105 -0.789 -2.900", "P 0.807 -0.163 -1.727", "O 1.636 1.077 -2.255", "O 1.672 -1.065 -0.866", "O -0.282 0.499 -0.762", "O 2.939 2.273 -0.291", "O -2.482 -0.524 -2.704", "H -3.574 -0.379 0.002", "H -0.764 -2.545 1.007", "H -2.330 1.136 1.977", "H 2.795 -0.611 2.768", "H 1.483 1.426 2.638", "H 0.659 -0.466 3.935", "H -2.910 -1.373 -2.905", "H 2.155 1.542 -1.528", "H 1.246 -0.924 0.533", "H 2.300 2.561 0.382", "H 3.508 1.637 0.171", "H -2.677 -0.251 -1.552", "H -1.479 -0.661 -2.829"], "saddle 6": ["O -2.080 -1.378 0.802", "Ge -1.123 0.063 -0.002", "O -2.127 1.325 0.751", "O -1.385 -0.599 -1.633", "O -0.146 1.646 -0.805", "Si -0.263 3.272 -0.364", "O 1.502 -2.555 1.407", "P 1.641 -1.256 0.660", "O 2.797 -0.448 1.430", "O 0.356 -0.357 0.927", "O 1.935 -1.335 -0.811", "O 1.724 0.844 -2.244", "O -0.925 -3.304 1.688", "H -2.884 -1.635 0.321", "H -2.772 0.943 1.367", "H -1.055 -0.004 -2.325", "H 0.820 3.944 -1.119", "H -1.578 3.808 -0.765", "H -0.041 3.420 1.089", "H 0.663 1.367 -1.430", "H 3.040 0.391 1.002", "H 0.071 -3.071 1.593", "H 2.528 1.379 -2.154", "H 1.901 -0.008 -1.741", "H -1.086 -4.084 1.131", "H -1.515 -2.367 1.223"]}, "run_times": ["search by a learned potential (OrbMol-v2) plus a model of solvation (26 atoms): 588 s on 32 vCPUs (Intel Xeon).", "convergence of saddles, with the descents to their ends, by B3LYP-D4 in C-PCM water, in PySCF, 10 runs (26 atoms): 407 to 1,054 s each on 16 vCPUs (AMD EPYC).", "relaxation of the lowest candidates by B3LYP-D4 in C-PCM water, in PySCF, 7 runs (26 atoms): 115 to 611 s each on 16 vCPUs (AMD EPYC).", "vibrations by B3LYP-D4 in C-PCM water, in PySCF, 11 runs (26 atoms): 427 to 781 s each on 32 vCPUs (AMD EPYC, Intel Xeon).", "def2-TZVPD single points in PySCF, in four functionals in SMD water, and in ωB97M-V also in C-PCM and a vacuum, 12 runs (26 atoms): 589 to 854 s each on 8 vCPUs (AMD EPYC, Intel Xeon).", "search by a learned potential (OrbMol-v2) plus a model of solvation, 3 runs (12 to 14 atoms): 72 to 445 s each on 16 vCPUs (AMD EPYC).", "relaxation of the lowest candidates by B3LYP-D4 in C-PCM water, in PySCF, 4 runs (6 to 14 atoms): 17 to 307 s each on 4 vCPUs (AMD EPYC, Intel Xeon).", "vibrations by B3LYP-D4 in C-PCM water, in PySCF, 3 runs (6 to 12 atoms): 21 to 275 s each on 4 vCPUs (AMD EPYC).", "vibrations by B3LYP-D4 in C-PCM water, in PySCF, 2 runs (14 atoms): 88 to 235 s each on 16 vCPUs (AMD EPYC, Intel Xeon).", "search by a learned potential (OrbMol-v2) plus a model of solvation, 2 runs (6 to 8 atoms): 18 to 161 s each on 4 vCPUs (AMD EPYC).", "relaxation of the lowest candidates by B3LYP-D4 in C-PCM water, in PySCF (14 atoms): 247 s on 8 vCPUs (Intel Xeon).", "def2-TZVPD single points in PySCF, in four functionals in SMD water, and in ωB97M-V also in C-PCM and a vacuum, 5 runs (6 to 14 atoms): 39 to 298 s each on 4 vCPUs (AMD EPYC, Intel Xeon)."]}